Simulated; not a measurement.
{"formula": "La3Ir2Si4", "space_group": "C2/m", "property": "optical response and colour of a metal", "method": {"name": "r²SCAN", "program": "dft", "known_error": "In our tests on 21 metals, its reflectance near 633 nm missed the measured one by 4 percentage points in the median, but by 19 to 28 in copper, TiN and AuAl₂, and in an earlier test by 38 in VN."}, "notes": ["The spectrum is that of independent particles, without local fields or spin–orbit coupling. The free electrons' damping isn't calculated, but taken as 0.1 eV. The transitions between bands are smeared by 0.1 eV, and their lifetimes, which would smooth peaks and dips, are left out.", "A reflectance is a flat surface's at normal incidence, and the colour is that of its mirror reflection in daylight. They and ε are means over polarisations. The film is free-standing and has that mean ε, and the sunlight is AM1.5G. The sphere is far smaller than the wavelength, and a value for a range is a mean over photon energy. The dip is the lowest clear local minimum from 390 to 750 nm, and its place is only rough.", "r²SCAN misplaces the f levels of La, so the transitions from or to them are unreliable.", "The lowest plasmon is taken as the first energy at which ε₁ rises through zero with an ε₂ under 2, or under 5 if that zero is sharp. The strongest peak of energy loss can lie far higher. Over 8 eV ε₁ often grazes zero, so the plasmon can be many eV wide, and another zero could have counted. Its energy hasn't been tested against measurement."], "values": {"unscreened_plasma_energy_of_free_electrons_eV": 3.23, "least_unscreened_plasma_energy_over_polarisations_eV": 2.18, "polarisation_of_plasmon_and_onset": "in the direction in which the crystal conducts best", "lowest_plasmon_eV": 14.51, "interband_onset_eV": null, "reflectance_percent": {"450 nm": 46, "550 nm": 42, "633 nm": 45, "650 nm": 47}, "permittivity_at_633_nm": {"ε1": 2.5, "ε2": 13}, "dip_in_reflectance": {"wavelength_nm": 570, "reflectance_percent": 41}, "interband_ε2": {"0.5 eV": 55, "0.75 eV": 33, "1 eV": 25, "1.25 eV": 21, "1.5 eV": 18, "2 eV": 12, "3 eV": 13, "5 eV": 9.5}, "colour_CIELAB": {"L*": 71, "a*": 2, "b*": -3, "C*": 4}, "sunlight_absorbed_by_an_opaque_piece_percent": 49, "daylight_through_a_10_nm_film_percent": 33, "width_of_hyperbolic_range_eV": 0.0, "absorption_of_a_small_sphere_in_water_um2_per_um3": {"400 to 700 nm": 15, "700 to 1350 nm": 6.3}, "mean_interband_ε2_from_800_to_2500_nm": 28}, "structure": {"cell": {"a": 11.668, "b": 4.05, "c": 8.469, "beta": 98.49}, "sites": [["La", "2a", 0, 0, 0], ["La", "4i", 0.333, 0, 0.3409], ["Ir", "4i", 0.3947, 0, 0.7269], ["Si", "4i", 0.0503, 0, 0.3835], ["Si", "4i", 0.2728, 0, 0.9297]], "relaxed_in": "r²SCAN", "starting_structure": "a calculated one from the Alexandria database"}, "ground_state": {"method": "r²SCAN", "program": "dft", "energy_above_hull_meV_per_atom": 51, "magnetic_order": "none"}, "notes_on_the_results": {"notes": ["The free electrons' plasma energy is 3.23 eV (4.3 along b, 2.8 at 18° from c and 2.2 at 27° from a). The plasmon is given for light polarised in the direction in which the crystal conducts best. That polarisation's ε₁ first rises through zero at 2.09 eV, but with an ε₂ of 10 that is too damped to count as a plasmon. The lowest zero that is sharp, or has little loss, is the plasmon at 14.51 eV.", "For light polarised in the direction in which the crystal conducts best, the ε₂ of the transitions between bands is already over 1 at 0.3 eV, the lowest energy that is looked at, so no onset is given. A clear window, in which it stays under 1 just above the plasmon, is looked for only where the plasmon lies under 5 eV.", "At 633 nm, by axis, ε is −3.2 + 11i along b, 3.2 + 14i at 7° from c and 7.5 + 13i nearly perpendicular to the bc plane. Depending on the polarisation, the reflectance runs from 41 to 51%, a contrast of 10 points.", "The absorption of a small sphere of it in water has no strong, clear peak between 0.5 and 5 eV, but rises to 47 μm² per μm³ by 5 eV. The sphere's plasmon needs ε₁ near −3.5 and a small ε₂.", "From 0.37 eV to 2.08 eV, ε₁ is negative for one polarisation and positive for another, and that is the widest of several such stretches. But to count as hyperbolic it has to be larger in size than ε₂ in both, and no such range is 0.05 eV wide. Within that stretch it comes nearest at 0.94 eV, where ε is −19 + 31i along b and 9.0 + 15i at 32° from a."]}, "run_times": {"this_property": ["r²SCAN single point with independent-particle optics (9 atoms, 375 k-points, 146 bands, k·p interpolation between the k-points): 49 s on 16 vCPUs (AMD EPYC)."]}}